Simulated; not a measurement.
{"film": "amorphous sp²-bonded BN", "guest": "Hf", "charge": "0", "method": "Plane-wave PAW DFT in our DFT code, at Γ, in fixed periodic cells with one added atom of the guest. Many starts were proposed by a learned potential, and r²SCAN found every structure here, with a cutoff of 330 eV, coarse grids and a held total spin. Energies are single points at those structures, with a free spin and the program's search for lower electronic states, in r²SCAN, r²SCAN+rVV10 and PBEsol at 570 eV, and in HSE06 and DD-PBE0 at 510 eV. (The cutoffs are smooth, and the program's warnings quote their upper ends, 10% higher.) Another method may prefer another site, spin or path than r²SCAN's. DD-PBE0 is PBE0 with 1/ε∞ of exact exchange, here 0.27. A full shell with a wide gap was tested for a magnetic state only in r²SCAN. There is no spin–orbit coupling, and no thermal or zero-point term. A cell's highest filled and lowest empty Kohn–Sham levels are given where they lie at the guest, shifted for its images, which can put them outside the gap.", "cells": "The film is modelled by 5 periodic cells, with no surface, which were chosen from 12 for a low energy and a wide gap. Each was built from chosen groups, with no dangling bond, by Wooten, Winer and Weaire's bond switching on our own rough springs, at a chosen 2.1 g/cm³, so its chemistry is assumed, and a deposited film has more defects. The learned potential PET-MAD-S 1.6 then relaxed each, with or without a brief anneal, and kept whichever of 20 or more local disturbances lowered it, and r²SCAN+rVV10 relaxed it to zero stress. This record uses 3 of them.", "check_against_measurements": "This film and charge haven't been checked. In the method's main check, which it missed, singly charged ions' barriers in SiO₂ and As₂Se₃ were about a quarter too low. Six looser comparisons were from 56% too low to 31% too high, and four disputed or doubtful measurements were missed by factors of 2 to 9.", "known_errors": "Cells' barriers scatter by a median 21% of their mean. A missed chain leaves a barrier too high, and a missed site too low. Searched twice as hard from another seed, 11 barriers under 2.8 eV moved by a mean of 7% (37% at worst). Higher ones are usually too high: 11 moved by a mean of 12% (39% at worst), mostly downwards. The RPA, at r²SCAN's structures, differed from 113 full shells' barriers by a mean of 4%, and VASP's r²SCAN from 14 barriers by 1%. In cells four times as large, 9 barriers at charge +1 moved by a mean of 1.4%, and 3 other saddles weren't found again. Real films have rarer and deeper traps, and other defects, than a few small cells do.", "film_alone": {"atoms_in_a_cell": {"B": 66, "N": 66}, "density_g_per_cm3": 2.14, "r²SCAN_permittivity_at_Γ_as_a_median_of_three_cells": {"static": 5.74, "optical": 3.69}, "gap_at_Γ_eV": {"r²SCAN": 2.53, "r²SCAN+rVV10": 2.5, "PBEsol": 1.99, "HSE06": 3.39, "DD-PBE0": 4.33}, "flaws_summed_over_these_cells": {"B with 4 bonds": 2}}, "definitions": "A cell's barrier is the highest top on the lowest chain of hops found that takes the guest from its lowest site to a site at least 10 Å away, and counts from the lowest site. The search, in r²SCAN, pulled the guest from the low sites in many directions, ran elastic bands between some of them, converged the saddles that mattered, and relaxed to both sides of each. The other methods were run only at the first site and r²SCAN's one or two highest tops, so they can miss their own highest. It's that atom's own barrier, with no field and no other defect. The charge is the whole cell's, and the barrier has no correction for its images. The film's strain energy is that of its atoms as they stand, with the guest taken away, over the untouched film. Its lasting change compares the last site with the first, each emptied and relaxed. Two of the film's atoms count as bonded up to 0.33 Å over their covalent radii's sum, unless both are Si, Ge, B or P and they share two or more N, O or C neighbours. A bond is listed as broken or made only if their distance also changes by over 0.5 Å, and a metal's contacts with metals, Si or Ge aren't listed.", "this_charge's_mean_energy_over_the_stablest_at_mid-gap_eV": {"r²SCAN": 0.0, "HSE06": 0.0}, "methods_spread_percent_of_r²SCAN's": 15, "methods_agree_on_the_cells'_order": true, "by_cell": {"cell 1": {"search": "5 paths that a learned potential proposed, 201 pulls (35 of them drawing together atoms of the film that had lost a bond) and 9 bands met 108 sites and 25 converged saddles, in 16,354 force calls, of which the last 7,860 gained little or nothing.", "r²SCAN": {"lowest_site": {"film's_bonds_changed": {"broken": {"B–N": 6}, "made": {"B–N": 5, "B–B": 3}}, "neighbours_Å": "N 2.02, N 2.08, N 2.11, N 2.37, N 2.40, N 2.64", "guest's_Bader_charge_e": 2.47, "cell's_moment_μB": 0, "lowest_empty_level": {"over_the_film's_valence_edge_eV": 2.04, "share_on_the_guest": 0.36}, "film's_strain_energy_eV": 7.77, "atoms_within_3.6_Å_of_the_guest_xyz": "N 1.40 -1.05 -1.00; N 1.06 1.63 0.73; N -0.53 -1.40 1.49; N -0.93 1.52 -1.56; N -2.36 0.44 0.14; B 0.99 1.02 2.07; N 1.46 -0.37 2.17; B -2.15 1.63 -0.69; B 0.94 -1.35 -2.33; B 0.50 -1.48 2.45; B 1.99 -2.19 -0.33; B -1.74 -2.05 1.31; B -2.89 -0.88 -0.42; N -2.28 -2.12 -0.07; B 1.63 2.70 0.07; N 0.02 1.44 2.98; B -0.44 2.99 -1.59; N 1.08 -0.20 -3.24; B -1.79 1.12 -2.80; B -3.13 0.85 1.38"}, "highest_top": {"distance_from_the_lowest_site_Å": 1.2, "film's_bonds_changed_since_then": {"broken": {"B–N": 5, "B–B": 3}, "made": {"B–N": 4, "B–B": 1}}, "neighbours_Å": "N 2.12, N 2.21, B 2.26, B 2.27, N 2.32, B 2.33, N 2.46, B 2.47, N 2.49, B 2.59", "guest's_Bader_charge_e": 2.23, "cell's_moment_μB": 0, "lowest_empty_level": {"over_the_film's_valence_edge_eV": 1.37, "share_on_the_guest": 0.13}, "film's_strain_energy_eV": 10.77, "atoms_within_3.6_Å_of_the_guest_xyz": "N 1.98 -0.73 -0.15; N -1.68 -1.25 0.70; B 0.35 1.29 1.83; B -0.91 1.90 0.82; N -0.70 2.14 -0.59; B 1.50 -1.05 -1.45; N 1.22 0.22 -2.13; B -2.46 0.14 0.16; N -0.07 -0.38 2.45; B -1.78 1.26 -1.39; B -1.33 -1.08 2.15; N -2.14 1.30 1.17; N 0.98 -2.38 -1.64; N -1.18 0.79 -2.74; B 2.48 -1.84 0.59; B 0.21 0.74 -3.07; N 1.41 1.97 2.26; B -2.28 -2.50 0.16; B 2.48 1.04 -2.26; N 1.67 -3.02 0.73; B 1.07 -3.35 -0.52"}, "hops": [{"neighbours_at_the_top_Å": "N 2.12, N 2.21, B 2.26, B 2.27, N 2.32, B 2.33, N 2.46, B 2.47, N 2.49, B 2.59", "next_site_eV": 5.03, "neighbours_there_Å": "N 2.13, B 2.25, N 2.27, N 2.33, B 2.34, N 2.36, N 2.36, B 2.43, B 2.45, B 2.46", "guest_moves_Å": 2.3, "film's_largest_move_Å": 3.5, "lesser_sites_passed": 5}, {"top_eV": 6.78, "neighbours_at_the_top_Å": "N 2.05, B 2.23, B 2.29, N 2.47, N 2.49, N 2.67", "next_site_eV": 5.29, "neighbours_there_Å": "N 2.03, N 2.25, B 2.29, N 2.34, B 2.37, N 2.38, B 2.39, N 2.51", "guest_moves_Å": 2.6, "film's_largest_move_Å": 1.1, "lesser_sites_passed": 4}, {"top_eV": 7.17, "neighbours_at_the_top_Å": "N 2.11, N 2.29, N 2.35, B 2.38, N 2.39, B 2.41, N 2.51, B 2.53", "next_site_eV": 4.9, "neighbours_there_Å": "N 2.08, N 2.18, N 2.33, N 2.34, N 2.40, B 2.41, N 2.44", "guest_moves_Å": 0.2, "film's_largest_move_Å": 1.9}, {"top_eV": 7.42, "neighbours_at_the_top_Å": "N 2.18, N 2.21, N 2.24, B 2.39, N 2.42, N 2.50, N 2.78, B 2.97", "next_site_eV": 4.53, "neighbours_there_Å": "N 1.98, N 2.02, N 2.02", "guest_moves_Å": 4.1, "film's_largest_move_Å": 2.5, "lesser_sites_passed": 5}, {"top_eV": 6.86, "top_is": "the highest point of a pull or a band, as no saddle converged", "neighbours_at_the_top_Å": "N 1.98, N 2.02, N 2.63, B 3.07", "next_site_eV": 5.27, "neighbours_there_Å": "N 1.98, N 2.17, N 2.38, B 2.42, N 2.74", "guest_moves_Å": 1.8, "film's_largest_move_Å": 1.1}, {"top_eV": 7.65, "top_is": "the highest point of a pull or a band, as no saddle converged", "neighbours_at_the_top_Å": "N 2.22, N 2.24, B 2.25, B 2.26, N 2.28, N 2.47, N 2.58", "next_site_eV": 5.22, "neighbours_there_Å": "B 2.27, B 2.32, B 2.37, N 2.39, N 2.40, N 2.41, N 2.43, N 2.43, N 2.62, B 2.63", "guest_moves_Å": 1.7, "film's_largest_move_Å": 1.1, "lesser_sites_passed": 1}], "film's_bonds_changed_at_the_end": {"broken": {"B–N": 6, "B–B": 3}, "made": {"B–N": 8, "B–B": 2}}, "lasting_change_in_the_film_eV": -1.28}}, "cell 2": {"search": "5 paths that a learned potential proposed, 313 pulls (128 of them drawing together atoms of the film that had lost a bond) and 16 bands met 257 sites and 32 converged saddles, in 32,721 force calls, of which the last 4,317 gained little or nothing.", "r²SCAN": {"lowest_site": {"film's_bonds_changed": {"broken": {"B–N": 16}, "made": {"B–N": 16, "B–B": 1}}, "neighbours_Å": "N 2.01, N 2.19, N 2.25, N 2.26, N 2.32, B 2.37", "guest's_Bader_charge_e": 2.35, "cell's_moment_μB": 0, "film's_strain_energy_eV": 2.08, "atoms_within_3.6_Å_of_the_guest_xyz": "N 1.81 0.84 0.25; N 0.92 -0.65 1.88; N -0.45 2.09 -0.70; N 0.88 -1.91 -0.83; N -2.23 0.62 -0.19; B -0.10 -1.36 -1.94; B 2.10 0.02 1.36; B -2.15 -0.24 -1.55; B -1.75 2.04 -0.19; N 0.62 -0.21 -2.63; B -2.77 0.23 1.10; B 0.21 -3.07 -0.23; B 0.50 3.10 -0.78; B 2.60 1.97 0.01; B 2.31 -1.98 -1.22; N -1.24 -3.09 -0.41; B -0.40 0.55 -3.34; N -1.79 0.27 -2.96; B 1.24 -1.57 2.87; B 2.05 -0.14 -2.92"}, "highest_top": {"distance_from_the_lowest_site_Å": 6.7, "film's_bonds_changed_since_then": {"broken": {"B–N": 9}, "made": {"B–N": 10, "B–B": 1}}, "neighbours_Å": "N 1.99, N 2.12, N 2.19, B 2.32, B 2.48, N 2.88", "guest's_Bader_charge_e": 2.21, "cell's_moment_μB": 0, "lowest_empty_level": {"over_the_film's_valence_edge_eV": 2.14, "share_on_the_guest": 0.47}, "film's_strain_energy_eV": 5.87, "atoms_within_3.6_Å_of_the_guest_xyz": "N 0.04 -1.96 0.33; N -1.42 1.53 -0.34; N 1.90 -0.89 -0.62; B 1.43 -1.74 0.45; B -0.10 2.13 -0.92; B 0.71 1.02 -2.15; B -2.13 1.12 0.87; B -1.73 0.87 -1.75; N 2.54 1.19 0.66; B 1.42 -1.45 -2.06; N 0.75 -0.35 -2.78; B -0.75 -2.57 1.33; B -1.97 -0.99 -2.03; N -2.92 -0.14 0.90; N -0.64 1.73 -2.48; N 0.89 2.97 -0.15; B 3.11 0.06 -0.38; N -2.39 -1.90 -1.00; N 2.02 -1.93 1.73; N -1.88 1.78 2.14; B 2.32 2.62 0.24; B -3.32 -1.23 -0.07"}, "hops": [{"top_eV": 6.35, "neighbours_at_the_top_Å": "N 2.02, N 2.21, N 2.26, B 2.35, B 2.41, N 2.61", "next_site_eV": 4.23, "neighbours_there_Å": "N 1.98, N 2.14, N 2.26, B 2.33, B 2.34, N 2.52", "guest_moves_Å": 1.8, "film's_largest_move_Å": 2.7, "lesser_sites_passed": 4}, {"top_eV": 7.31, "top_is": "the highest point of a pull or a band, as no saddle converged", "neighbours_at_the_top_Å": "N 2.06, N 2.12, B 2.19, N 2.31, N 2.55, N 2.64", "next_site_eV": 4.75, "neighbours_there_Å": "N 1.98, N 2.10, B 2.42, N 2.66", "guest_moves_Å": 3.4, "film's_largest_move_Å": 0.9, "lesser_sites_passed": 1}, {"top_eV": 7.24, "top_is": "the highest point of a pull or a band, as no saddle converged", "neighbours_at_the_top_Å": "N 2.09, N 2.34, B 2.40, N 2.53", "next_site_eV": 4.4, "neighbours_there_Å": "N 2.04, N 2.13, N 2.15, B 2.23, N 2.30, N 2.32, N 2.54", "guest_moves_Å": 2.9, "film's_largest_move_Å": 1.2, "lesser_sites_passed": 3}, {"top_eV": 6.12, "top_is": "the highest point of a pull or a band, as no saddle converged", "neighbours_at_the_top_Å": "N 2.00, N 2.19, N 2.25, N 2.29, N 2.33, B 2.39, B 2.43, B 2.46", "next_site_eV": 2.6, "neighbours_there_Å": "N 2.03, N 2.14, B 2.19, N 2.25, N 2.35, B 2.37, N 2.38, N 2.58, B 2.76", "guest_moves_Å": 0.2, "film's_largest_move_Å": 1.5, "lesser_sites_passed": 1}, {"neighbours_at_the_top_Å": "N 1.99, N 2.12, N 2.19, B 2.32, B 2.48, N 2.88", "next_site_eV": 3.6, "neighbours_there_Å": "N 2.14, N 2.14, N 2.17, N 2.30, B 2.45, N 2.59, B 2.69, N 3.00, B 3.01", "guest_moves_Å": 2.8, "film's_largest_move_Å": 1.4, "lesser_sites_passed": 1}, {"top_eV": 6.99, "top_is": "the highest point of a pull or a band, as no saddle converged", "neighbours_at_the_top_Å": "N 2.08, B 2.27, N 2.30, N 2.32, B 2.43, B 2.50, N 2.50, N 2.70", "next_site_eV": 4.84, "neighbours_there_Å": "N 2.10, N 2.15, N 2.27, N 2.39, N 2.54, N 2.57, N 2.94", "guest_moves_Å": 3.5, "film's_largest_move_Å": 1.1, "lesser_sites_passed": 3}], "film's_bonds_changed_at_the_end": {"broken": {"B–N": 10}, "made": {"B–B": 2, "B–N": 10}}, "lasting_change_in_the_film_eV": 1.24}}, "cell 3": {"search": "567 pulls (214 of them drawing together atoms of the film that had lost a bond) and 22 bands met 236 sites and 40 converged saddles, in 37,632 force calls, of which the last 0 gained little or nothing.", "r²SCAN": {"lowest_site": {"film's_bonds_changed": {"broken": {"B–N": 11}, "made": {"B–B": 1, "B–N": 11}}, "neighbours_Å": "N 2.13, N 2.19, N 2.20, B 2.27, N 2.31, N 2.68", "guest's_Bader_charge_e": 2.24, "cell's_moment_μB": 0, "highest_filled_level": {"over_the_film's_valence_edge_eV": 0.43, "share_on_the_guest": 0.19}, "film's_strain_energy_eV": 3.62, "atoms_within_3.6_Å_of_the_guest_xyz": "N 2.04 0.14 -0.62; N -0.19 -1.59 -1.49; N 0.18 1.60 1.50; B 2.01 -1.03 0.15; N -1.39 -1.73 0.62; B -0.71 -2.46 -0.54; N -0.41 2.32 -1.29; B 2.38 1.29 0.12; B -1.79 1.95 -1.10; B 1.41 1.39 2.26; B -1.34 -2.12 2.05; N -2.33 1.02 -2.07; N 2.64 1.17 1.58; N -0.26 -1.62 2.88; B -2.84 -1.75 0.19; N 2.19 2.57 -0.46; B 0.54 -2.15 -2.59; B 0.10 2.24 -2.66; B -0.38 2.76 2.17"}, "highest_top": {"distance_from_the_lowest_site_Å": 10.1, "film's_bonds_changed_since_then": {"broken": {"B–B": 1, "B–N": 7}, "made": {"B–N": 11, "B–B": 2}}, "neighbours_Å": "N 1.99, N 2.26, N 2.36, B 2.50, N 2.66, N 2.98", "guest's_Bader_charge_e": 2.26, "cell's_moment_μB": 0, "lowest_empty_level": {"over_the_film's_valence_edge_eV": 1.1, "share_on_the_guest": 0.45}, "film's_strain_energy_eV": 4.3, "atoms_within_3.6_Å_of_the_guest_xyz": "N 0.23 -1.58 1.18; N -1.47 1.66 -0.46; N 1.27 -1.74 -0.96; B 2.16 -0.60 -1.10; B -0.71 -2.47 0.56; B -0.33 2.43 -1.00; N 0.77 1.58 2.00; N -1.86 -2.06 -0.13; B -0.17 -1.12 2.54; B 1.34 -2.44 0.52; N 1.85 0.40 -2.13; B 0.10 2.62 1.31; B -2.75 -0.98 0.32; N -1.78 0.01 -2.38; B -2.42 1.00 -1.47; B -2.12 2.07 0.80; N 0.60 3.02 -0.05; B 0.03 0.57 3.03; B 0.64 0.98 -2.88; N 3.11 -0.34 -0.06; N 0.10 2.25 -2.36; N -3.36 -0.04 -0.63; N 0.97 -0.66 3.27; N -2.99 -0.79 1.73; N -1.28 2.92 1.59"}, "hops": [{"top_eV": 3.93, "neighbours_at_the_top_Å": "N 2.14, N 2.18, N 2.31, B 2.34, B 2.36, N 2.46, B 2.54, N 2.68", "next_site_eV": 1.95, "neighbours_there_Å": "N 2.23, N 2.33, N 2.35, B 2.37, B 2.42, N 2.43, B 2.46", "guest_moves_Å": 3.0, "film's_largest_move_Å": 1.2, "lesser_sites_passed": 3}, {"top_eV": 2.97, "neighbours_at_the_top_Å": "N 2.04, N 2.38, B 2.42, B 2.48, B 2.49, N 2.54, N 2.58", "next_site_eV": 1.83, "neighbours_there_Å": "N 1.96, N 2.44, N 2.45, B 2.46, B 2.49, N 2.52, B 2.57", "guest_moves_Å": 0.7, "film's_largest_move_Å": 2.1, "lesser_sites_passed": 1}, {"top_eV": 3.57, "neighbours_at_the_top_Å": "N 1.98, B 2.29, N 2.30, B 2.51, N 2.96", "next_site_eV": 0.38, "neighbours_there_Å": "N 2.04, N 2.10, N 2.33, B 2.44, N 2.58, N 3.01", "guest_moves_Å": 2.9, "film's_largest_move_Å": 1.0}, {"top_eV": 3.61, "neighbours_at_the_top_Å": "B 2.17, N 2.37, N 2.48, B 2.60, N 2.63, N 2.68, N 2.69, N 2.71, B 2.75", "next_site_eV": 2.14, "neighbours_there_Å": "N 2.22, N 2.23, N 2.36, N 2.38, B 2.41, B 2.42, B 2.42, N 2.93", "guest_moves_Å": 0.7, "film's_largest_move_Å": 0.9, "lesser_sites_passed": 3}, {"top_eV": 3.45, "neighbours_at_the_top_Å": "N 2.10, N 2.12, B 2.16, B 2.34, B 2.42, N 2.55, N 2.63, N 2.73", "next_site_eV": 2.19, "neighbours_there_Å": "N 1.94, N 2.07, N 2.13, N 2.32, B 2.37, N 2.60, B 2.72, B 2.93", "guest_moves_Å": 3.2, "film's_largest_move_Å": 0.9, "lesser_sites_passed": 2}, {"top_eV": 4.56, "neighbours_at_the_top_Å": "N 1.99, N 2.26, N 2.36, B 2.50, N 2.66, N 2.98", "next_site_eV": 1.18, "neighbours_there_Å": "N 2.12, N 2.15, N 2.17, N 2.21, N 2.27, N 2.50", "guest_moves_Å": 4.9, "film's_largest_move_Å": 1.8, "lesser_sites_passed": 6}], "film's_bonds_changed_at_the_end": {"broken": {"B–B": 1, "B–N": 7}, "made": {"B–N": 11, "B–B": 2}}, "lasting_change_in_the_film_eV": -1.05}}}, "doubts": ["Some of these results are doubtful; see the notes after them."], "notes_on_the_results": {"doubts": ["At the lowest site in cell 1, the guest binds to or undoes a flaw of the cell's own (B with 4 bonds), which may hold some of the charge, and may be rarer in a real film.", "The search in cell 3 was still finding lower chains or sites near its end."]}, "run_times": ["further relaxations at one charge, in r²SCAN at the searches' cutoff, in our DFT code, 3 runs (133 atoms): 71 to 107 s each on one H100.", "a stretch of the search for hops, in r²SCAN at the searches' cutoff, in our DFT code, 9 runs (133 atoms): 291 to 1,461 s each on one H100.", "searches for saddles and their ends with a learned potential, and not DFT, 6 runs (133 atoms): 595 to 850 s each on one shared H100.", "saddles from proposed paths, in r²SCAN at the searches' cutoff, in our DFT code, 2 runs (133 atoms): 213 to 261 s each on one H100.", "bands that could complete a lower chain, in r²SCAN at the searches' cutoff, in our DFT code, 4 runs (133 atoms): 38 to 115 s each on one H100.", "single points in r²SCAN, with the search for lower states, in our DFT code, 12 runs (132 to 133 atoms): 125 to 1,372 s each on 8 vCPUs (AMD EPYC 9755).", "single points in r²SCAN, then r²SCAN+rVV10, then PBEsol, with the search for lower states, in our DFT code, 6 runs (133 atoms): 155 to 271 s each on 8 vCPUs (AMD EPYC 9755).", "single points in HSE06, then DD-PBE0, with the search for lower states, in our DFT code, 6 runs (133 atoms): 25 to 31 s each on one H100.", "relaxations of the film with the guest taken out, in r²SCAN at the searches' cutoff, in our DFT code, 3 runs (132 atoms): 583 to 1,132 s each on 4 vCPUs (AMD EPYC 9755)."]}